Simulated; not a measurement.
{"property": "core-level binding energies and their shifts (XPS)", "molecule": "B2H6", "molecule_name": "diborane", "structure_from": "One conformer of a single free molecule, which r²SCAN+rVV10 in our DFT code relaxed from the learned potential OrbMol's. Some such vapours are largely dimers, and some of these compounds may never have been made.", "definition": "A binding energy is the energy that takes one electron out of that atom's core shell, with the other electrons relaxed and the nuclei held, as in the main line of an X-ray photoelectron spectrum (XPS). It counts from the vacuum level. A shift is this line less the other, so that a positive one is a higher binding energy. Its initial-state part is the change in the depth of the shell's Kohn–Sham level without a hole, and its final-state part is the rest, which is negative where the hole is better screened. Satellites, multiplets and vibrations are left out.", "method": "Plane-wave PAW DFT in VASP 6.6.1, in r²SCAN, HSE06, RPBE and PBEsol, all on that one structure, with a cutoff of 450 eV, real-space projectors, Gaussian smearing of 0.05 eV and a cube 14 Å wide, with the Coulomb kernel cut off. The PAW files are B and H. Each energy is the difference of two self-consistent total energies, with and without the hole (ΔSCF). The hole is spherical and has no spin, and the rest of the core is frozen. The runs have no spin. The electron leaves the molecule. With a hole the bands' fillings are held, with few or no empty bands, so VASP's warnings of too few bands and of their order are expected. The energy is minimised until a step gains under 3 meV, or for at most 40 steps (twice, if those still gain over 30), in PBEsol from the ground state's orbitals, and then in each other functional from the last one's. That aims at the state which grows out of the ground state, though where the hole pulls an empty level down, electrons can drift into it. Charges are Bader's, from critic2, and count the hole's own. They're only a rough guide to a shift, since a hole makes its atom's basin swell, and the border between two atoms of one element moves easily.", "scale": "The calculation gives only differences, so each functional is made to match one measured line of each element, which no shift depends on: B 1s at 199.98 eV in BCl3 gas (as given by Beach, 1985).", "known_errors": "Our lab check was on free molecules. r²SCAN missed 90 measured shifts between two gases or two atoms of one by 0.14 eV on average, or 7% of their mean size (HSE06 by 0.16 eV, RPBE by 0.21 eV and PBEsol by 0.17 eV), and by 0.8 at most, and had the right sign in 86 of the 86 of 0.2 eV or more. That met our own marks. On the molecules by which we chose the PAW files, r²SCAN's shifts differed on average from those of all-electron PySCF, whose whole core relaxes, by 0.10 eV for B (3%; 5 molecules; 0.12 eV in the final-state part alone). A line also depends on its structure: bonds 0.02 Å shorter moved one molecule's Hf 4f by 0.22 eV.", "second_code": "PySCF repeated the shifts on the same structures, also with a spherical hole that has no spin, but always in the line's own shell, and with the whole core relaxed. Its r²SCAN has all electrons, scalar relativity (X2C), and Dyall's triple-zeta basis, with its core functions on the hole's atom. That missed 84 of our check's measured shifts by 0.14 eV on average, or 7%, where VASP's r²SCAN missed them by 0.13. Its CCSD(T) correlates the valence of a Hartree–Fock state, in which our own script holds the hole as a fixed potential. It has no relativity, and def2-TZVP, which is uncontracted on the hole's atom. That missed 59 of our check's measured shifts by 0.07 eV on average, or 3%, where VASP's r²SCAN missed them by 0.10.", "lines": [{"line": "B 1s", "atom": "B1", "which_is": "B bonded to 4 H and B", "atoms_like_it_with_itself": 2, "bond_lengths_ang": {"H": [1.19, 1.19, 1.31, 1.31], "B": [1.75]}, "binding_energy_eV": {"r²SCAN": 196.8, "HSE06": 196.64, "RPBE": 197.1, "PBEsol": 197.01}, "shifts": [{"from": "free BCl3's B bonded to 3 Cl", "eV": {"r²SCAN": -3.18, "HSE06": -3.34, "RPBE": -2.88, "PBEsol": -2.97}, "initial-state_part_in_r²SCAN_eV": -3.75, "final-state_part_in_r²SCAN_eV": 0.57}], "that_shift_in_PySCF": {"eV": {"r²SCAN": -3.18, "CCSD(T)": -3.26}}, "in_r²SCAN": {"bader_charge_without_and_with_the_hole_e": [1.85, -0.02]}}], "agreement_of_the_functionals": {"shifts_whose_sign_they_agree_on": 1, "shifts_whose_sign_they_disagree_on": 0, "their_mean_span": "0.46 eV, or 14% of the shifts' mean size"}, "structure": {"about": "In Å. The atoms with lines are numbered.", "atoms": ["B1 0.00 0.00 0.00", "B -0.89 -1.01 -1.13", "H -0.71 -0.87 -2.29", "H 0.28 -1.16 -0.54", "H -1.65 -1.82 -0.70", "H -0.18 -0.15 1.17", "H -1.16 0.16 -0.59", "H 0.76 0.81 -0.42"]}, "run_times": ["a molecule's ground state and core hole in PySCF, in r²SCAN (8 atoms): 14 s on 16 vCPUs (AMD EPYC).", "a molecule's ground state and core hole in PySCF, in CCSD(T) (8 atoms): 28 s on 16 vCPUs (Intel Xeon)."]}